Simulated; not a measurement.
{"formula": "Cs3KAg2As2", "space_group": "Pm", "property": "band gap", "method": {"name": "HSE06, without phonons or spin–orbit coupling, but for the values that name the coupling", "program": "dft", "known_error": "In our tests on 80 compounds of Cu or Ag, HSE06 missed the measured gap by 0.35 eV on average, and was usually too narrow."}, "structure": {"cell": {"a": 6.524, "b": 6.23, "c": 7.017, "beta": 106.62}, "sites": [["Cs", "1a", 0, 0, 0], ["Cs", "1a", 0.3591, 0, 0.6707], ["Cs", "1b", 0.0927, 0.5, 0.3605], ["K", "1b", 0.7442, 0.5, 0.6817], ["Ag", "2c", 0.5479, 0.2476, 0.1888], ["As", "1a", 0.7886, 0, 0.4426], ["As", "1b", 0.3296, 0.5, 0.9254]], "relaxed_in": "r²SCAN+rVV10", "starting_structure": "a calculated one from the Open Quantum Materials Database"}, "values": {"band_gap_eV": 1.6, "gap_type": "direct", "valence_top_at": "Γ", "conduction_bottom_at": "Γ", "least_direct_gap_eV": 1.6, "band_gap_with_spin_orbit_eV": 1.59}, "ground_state": {"method": "r²SCAN+rVV10", "program": "dft", "energy_above_hull_meV_per_atom": 14, "band_gap_eV": 1.25, "magnetic_order": "none"}, "notes_on_the_results": {"notes": ["The gap with spin–orbit coupling is HSE06's, less the 0.01 eV that the coupling takes from the gap in r²SCAN on this structure."]}, "run_times": {"this_property": ["HSE06 single point with band energies (8 atoms, 64 k-points, bands at 1 k-point): 15 s on 16 vCPUs (AMD EPYC).", "r²SCAN single point, 2 runs (8 atoms): 10 s (36 k-points) and 33 s (150 k-points) on 4 vCPUs (Intel Xeon).", "r²SCAN single point with band energies (8 atoms, 36 k-points, bands at 99 k-points): 13 s on 16 vCPUs (Intel Xeon).", "r²SCAN single point with band energies (8 atoms, 36 k-points, bands at 20 k-points): 16 s on 4 vCPUs (Intel Xeon).", "r²SCAN+SOC single point with band energies (8 atoms, 36 k-points, with a search for the band edges over many further k-points): 72 s on 16 vCPUs (Intel Xeon).", "Together these used 31 vCPU-minutes.", "Of these, the runs added for a study of the band edges with spin–orbit coupling (methods run: r²SCAN, r²SCAN+SOC) used 27 vCPU-minutes.", "A calculation may also rest on runs that weren't added for it."]}}